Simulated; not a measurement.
{"formula": "Mg5MnO6", "space_group": "C2/m", "property": "electric field gradients and quadrupole couplings", "method": {"name": "r²SCAN+U (U = 1.7 eV on Mn)", "program": "dft", "known_error": "In our tests on 74 crystals, none a known magnet or with a U, 83 quadrupole couplings lay typically 10% from the measured ones, but small ones can be far off, and in four salts with nearly degenerate d orbitals Fe's Mössbauer splittings were mostly 1.6 to 3 times too large."}, "notes": ["The gradients are for atoms at rest. Vzz is the tensor's principal value of largest size. A coupling is the size of eQVzz/h, for the isotope's tabulated quadrupole moment Q (Stone, IAEA, INDC(NDS)-0833, 2021). A site's number counts its element's sites in the structure's order.", "The gradients are those of the magnetic state, whose order, uneven filling of the orbitals or slight distortion can give a site a gradient or an asymmetry that the structure's symmetry forbids. Where it makes a site's atoms differ, the largest is given. An NQR line leaves out the hyperfine field of that order, which would split it.", "The remaining notes are on the crystal's structure and ground state.", "In our tests on oxides of divalent Mn or Ni, the gap in r²SCAN with a U was mostly too narrow, by up to 1.8 eV.", "r²SCAN+U can choose the wrong magnetic order, or give one to a crystal that really has none."], "caution": "Some of these results are doubtful; see the notes after them.", "values": {"sites": {"Mg1": {"Vzz_1e21_V_per_m2": -0.82, "asymmetry": 0.48, "isotope": "25Mg", "quadrupole_coupling_size_MHz": 3.95, "highest_NQR_line_MHz": 1.14}, "Mg2": {"Vzz_1e21_V_per_m2": 0.46, "asymmetry": 0.14, "isotope": "25Mg", "quadrupole_coupling_size_MHz": 2.23, "highest_NQR_line_MHz": 0.667}, "Mg3": {"Vzz_1e21_V_per_m2": -0.198, "asymmetry": 0.48, "isotope": "25Mg", "quadrupole_coupling_size_MHz": 0.951, "highest_NQR_line_MHz": 0.274}, "Mn": {"Vzz_1e21_V_per_m2": 0.58, "asymmetry": 0.45, "Vzz_axis": "towards a neighbouring O", "isotope": "55Mn", "quadrupole_coupling_size_MHz": 4.63, "highest_NQR_line_MHz": 1.34}, "O1": {"Vzz_1e21_V_per_m2": -0.55, "asymmetry": 0.81, "isotope": "17O", "quadrupole_coupling_size_MHz": 0.341, "highest_NQR_line_MHz": 0.093}, "O2": {"Vzz_1e21_V_per_m2": 0.66, "asymmetry": 0.29, "isotope": "17O", "quadrupole_coupling_size_MHz": 0.407, "highest_NQR_line_MHz": 0.12}}}, "structure": {"cell": {"a": 5.209, "b": 9.019, "c": 5.207, "beta": 109.53}, "sites": [["Mg", "2a", 0, 0, 0], ["Mg", "4g", 0, 0.3334, 0], ["Mg", "4h", 0, 0.167, 0.5], ["Mn", "2d", 0, 0.5, 0.5], ["O", "4i", 0.2433, 0, 0.7576], ["O", "8j", 0.244, 0.1712, 0.2464]], "relaxed_in": "r²SCAN+U (U = 1.7 eV on Mn)", "starting_structure": "a calculated one from the Alexandria database"}, "ground_state": {"method": "r²SCAN+U", "program": "dft", "energy_above_hull_meV_per_atom": 16, "magnetic_order": "antiferromagnetic"}, "notes_on_the_results": {"notes": ["By Löwdin's projections, Mn's d orbitals hold 5.31 electrons, and dxy + dx²−y² − (dxz + dyz)/2 − dz² is 0.00, with z along the axis of Vzz. These counts move charge from anions to cations, so they compare only between sites with like neighbours, and to about 0.03 electron. A positive imbalance makes Vzz more positive, but uneven p orbitals, which aren't counted, often outweigh it.", "Where the asymmetry is near 1, Vzz's sign and axis say little."]}, "run_times": {"this_property": ["r²SCAN+U single point with electric field gradients (24 atoms, 144 k-points, spin-polarised): 28 s on 16 vCPUs (AMD EPYC).", "r²SCAN+U single point (24 atoms, 144 k-points, spin-polarised): 38 s on 16 vCPUs (AMD EPYC).", "Together these used 18 vCPU-minutes."]}}